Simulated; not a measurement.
{"title": "Dissociative adsorption, on bare Rh(111): MoF₆ dissociates at its bond to F", "sort": "dissociative adsorption", "process": "Steps of this sort occur in chemical vapour and atomic layer deposition. These molecules and this surface are one of many combinations that were calculated for comparison, and need not be a working process.", "equation": "MoF₆ → MoF₅* + F*", "notation": "A star marks what is bound to the surface.", "surface": "bare Rh(111)", "molecules": ["MoF₆, molybdenum hexafluoride"], "series": [{"series": "on several surfaces: MoF₆ dissociates at its bond to F", "what_changes": "the surface", "here": "bare Rh(111)"}, {"series": "on bare Rh(111): MF₆ dissociates at its bond to F", "what_changes": "the central atom M", "here": "Mo"}, {"series": "on bare Rh(111): MoL₆ dissociates at its bond to L", "what_changes": "the ligand L", "here": "F"}], "method": {"slab": "The slab was cut from the bulk crystal, with 4 atomic layers. The lowest 2 are held at the bulk's places. The cell has r²SCAN+rVV10's own lattice constants. For this record DFT relaxed all but the 32 held atoms of the slab's 64 (Rh₆₄), in a periodic cell of 10.71 by 10.71 Å at 120° (0.99 nm²) that is 25 Å high.", "dft": "Plane-wave PAW DFT in our DFT code, with a cutoff of 570 eV (around which the plane waves fade out), a 3×3 mesh of k-points centred on Γ, Gaussian smearing of 0.2 eV and a dipole correction. Each gas is one molecule in a box, at the same cutoff. Structures were converged on r²SCAN+rVV10's own forces, to 0.03 eV/Å unless a doubt says otherwise, by our optimiser, in which a learned potential only chooses the next point. Each energy is then a single point with a search for lower electronic states, magnetic ones included. That search keeps the metal's magnetic order. The values in rev-vdW-DF2 and RPBE are such single points on r²SCAN+rVV10's structures, and not those methods' own minima or saddles. RPBE has no dispersion term, so can put a state that dispersion binds, as it does a large adsorbed molecule, far too high.", "search": "Paths were searched with the potential PET-MAD (PET-MAD-S 1.6, learned from r²SCAN without spin), with D3(BJ) added. From 6 choices of reacting atoms it relaxed 215 poses with the bonds half made, tried to climb from 32 of them to saddles, and drove the bonds from 20 other starts, and found 37 paths, repeats included. The choices were of these sorts: over one Rh atom; with the molecule's Mo brought to a Rh atom bonded to nine Rh, and its F to a Rh atom bonded to nine Rh; with only the ligand brought to a Rh atom bonded to nine Rh. A second learned potential made 166 further searches for saddles and relaxed 200 poses of the adsorbed gas. 10 of the lowest paths were then tried in DFT. The record gives one that runs downhill from the gas if there is one, and otherwise the lowest, preferring those without side reactions. Each saddle has a negative curvature in DFT, and was followed down on both sides. A lower path, or another reaction altogether, may exist. Any barrier between the gas and the path's start wasn't searched for in DFT.", "zero_point_terms": "They are harmonic, from the vibrations of 9 atoms at and around the reacting bonds, with all the others held. Each is for r²SCAN+rVV10's own states, and needn't suit a method whose value is between others.", "warnings": "The optimiser's points go through the program's interface for dynamics, which can warn of a trajectory's energy whenever the search jumps to an unrelated structure. A real change of electronic state at a given structure shows against its single point, and is then listed as a doubt."}, "known_errors": ["This sort of step missed our check against measurements. Against 10 barriers from the gas to the dissociation of H₂, CH₄ and NH₃ on elemental metals, derived from experiments, r²SCAN+rVV10 was off by 0.34 eV on average (55% of their mean size), and too low in 9. Of 24 differences over 0.3 eV between those cases, r²SCAN+rVV10 had the right sign in 24, and was off by 0.26 eV (35%) on average. Most of the references are for a rigid face, where ours relaxes. That of H₂ on Ru is on the way in from the gas, where ours is a later saddle. No precursor was checked.", "In 97 random steps of this kind, searched with one potential, a second search with twice the tries found a path more than 0.1 eV lower, or one with no barrier, in 16, where barriers averaged 0.9 eV. Three slower ones hadn't ended, and neither search can find a mechanism that wasn't among its routes.", "On our structures, mostly of non-metals, VASP's single points repeated 133 of r²SCAN+rVV10's barriers to 0.008 eV on average (1% of their mean size), and 159 reaction energies to 0.012 eV (1%). A finer k-mesh moved such values by under 0.01 eV on average (under 1%), and by 0.17 eV at most.", "Energies are electronic ones, extrapolated to no smearing, with no zero-point, thermal or entropy terms and no spin–orbit coupling. They hold for this slab and coverage, and the slab's size wasn't varied for this case."], "doubts": ["Some of these results are doubtful; see the notes after them."], "reacting_bonds": {"site_and_mechanism": "with the molecule's Mo brought to a Rh atom bonded to nine Rh, and its F to a Rh atom bonded to nine Rh", "bonds_to_break": ["Mo65–F66"], "pairs_that_the_search_drew_together": ["Mo65–Rh55", "F66–Rh56"]}, "outcome": "One saddle was found on the path.", "values": [{"quantity": "barrier", "definition": "The energy of the saddle less that of the adsorbed complex. The path itself starts 0.27 eV above the latter, and no barrier between those two was calculated.", "eV": {"r²SCAN+rVV10": 0.32, "rev-vdW-DF2": 0.42, "RPBE": 1.14}, "agreement": "The slab's 2 methods with dispersion span 0.10 eV, or 31% of r²SCAN+rVV10's value.", "zero_point_term_to_add_eV": {"r²SCAN+rVV10": -0.01}}, {"quantity": "saddle's energy from the gas", "definition": "The energy of the saddle less that of the reactants apart. It's negative where the saddle lies below the gas's level.", "eV": {"r²SCAN+rVV10": -1.27, "rev-vdW-DF2": -0.45, "RPBE": 1.18}, "agreement": "The slab's 2 methods with dispersion agree on the sign, and span 0.82 eV, or 65% of r²SCAN+rVV10's value. RPBE, without dispersion, has the opposite sign to r²SCAN+rVV10.", "zero_point_term_to_add_eV": {"r²SCAN+rVV10": -0.03}}, {"quantity": "reverse barrier", "definition": "The energy of the saddle less that of the path's end.", "eV": {"r²SCAN+rVV10": 0.03, "rev-vdW-DF2": 0.05, "RPBE": 0.08}, "agreement": "The slab's 2 methods with dispersion span 0.02 eV.", "zero_point_term_to_add_eV": {"r²SCAN+rVV10": 0.0}}, {"quantity": "largest rise", "definition": "Each method's own largest rise from one state to a later one, between the reactants and the products, among the states that it calculated. In r²SCAN+rVV10 it's from the adsorbed complex to the saddle.", "eV": {"r²SCAN+rVV10": 0.32, "rev-vdW-DF2": 0.42, "RPBE": 1.18}, "agreement": "The slab's 2 methods with dispersion span 0.10 eV, or 31% of r²SCAN+rVV10's value.", "zero_point_term_to_add_eV": {"r²SCAN+rVV10": -0.01}}, {"quantity": "adsorption energy", "definition": "The energy of the adsorbed complex less that of the reactants apart. It's negative where the gas binds, before it reacts. Only places near the reacting sites were searched.", "eV": {"r²SCAN+rVV10": -1.58, "rev-vdW-DF2": -0.88, "RPBE": 0.03}, "agreement": "The slab's 2 methods with dispersion agree on the sign, and span 0.70 eV, or 44% of r²SCAN+rVV10's value.", "zero_point_term_to_add_eV": {"r²SCAN+rVV10": -0.03}}, {"quantity": "reaction energy", "definition": "The energy of the path's end less that of the reactants apart. It's negative where the step releases energy. The product is the minimum in which this path ends, and may not be the lowest.", "eV": {"r²SCAN+rVV10": -1.29, "rev-vdW-DF2": -0.5, "RPBE": 1.09}, "agreement": "The slab's 2 methods with dispersion agree on the sign, and span 0.79 eV, or 61% of r²SCAN+rVV10's value. RPBE, without dispersion, has the opposite sign to r²SCAN+rVV10.", "zero_point_term_to_add_eV": {"r²SCAN+rVV10": -0.03}}, {"quantity": "reaction energy to the lowest product found", "definition": "The same equation's energy, to the lowest product of a separate search over sites and conformers, which a learned potential proposed and DFT relaxed. No path to that product was calculated. This case's series take this value. Its route or site, before it relaxed: with the molecule's Mo brought to a Rh atom bonded to nine Rh, and its F to a Rh atom bonded to nine Rh. In it Mo65 is bonded to F66, F70, F71, F69, F68, Rh54, Rh50 and Rh55; F67 is bonded to Rh60, Rh61 and Rh57.", "eV": {"r²SCAN+rVV10": -1.42, "rev-vdW-DF2": -0.57, "RPBE": 1.0}, "agreement": "The slab's 2 methods with dispersion agree on the sign, and span 0.85 eV, or 60% of r²SCAN+rVV10's value. RPBE, without dispersion, has the opposite sign to r²SCAN+rVV10."}], "rate_constants": {"about": "log₁₀ of rates in s⁻¹ over one saddle at one site, by harmonic transition-state theory. Each takes its method's energies, and r²SCAN+rVV10's quantum vibrations of the atoms that the zero-point terms cover, with those under 50 cm⁻¹ raised to that. The spread is that of the methods with dispersion. It isn't the whole error, since tunnelling, other paths, anharmonic motion and the other atoms' entropy are left out. None is given where a barrier is too low for the theory, or from a molecule that the method binds by under 3kT. They haven't been checked against measurements, and aren't rates of growth or etching.", "tables": [{"of": "From the gas over the saddle. It's for a free site and an ideal gas at 1 Torr, and holds while adsorbed molecules mostly desorb again. None is given where they would mostly fill the site.", "rates": [{"celsius": 400, "log10_per_second": {"r²SCAN+rVV10": null, "rev-vdW-DF2": 4.2, "RPBE": -8.0}}]}, {"of": "From the adsorbed complex over the saddle. The molecule can desorb instead, so this doesn't rank gases by how readily they react.", "rates": [{"celsius": 100, "log10_per_second": {"r²SCAN+rVV10": 7.5, "rev-vdW-DF2": 6.1, "RPBE": null}, "spread_in_decades": 1.4}, {"celsius": 200, "log10_per_second": {"r²SCAN+rVV10": 8.4, "rev-vdW-DF2": 7.2, "RPBE": null}, "spread_in_decades": 1.2}, {"celsius": 300, "log10_per_second": {"r²SCAN+rVV10": 8.9, "rev-vdW-DF2": 8.0, "RPBE": null}, "spread_in_decades": 0.9}, {"celsius": 400, "log10_per_second": {"r²SCAN+rVV10": 9.3, "rev-vdW-DF2": 8.5, "RPBE": null}, "spread_in_decades": 0.8}]}, {"of": "Backwards from the path's end over the saddle.", "rates": [{"celsius": 100, "log10_per_second": {"r²SCAN+rVV10": null, "rev-vdW-DF2": 11.6, "RPBE": 11.2}}, {"celsius": 200, "log10_per_second": {"r²SCAN+rVV10": null, "rev-vdW-DF2": 11.8, "RPBE": 11.4}}, {"celsius": 300, "log10_per_second": {"r²SCAN+rVV10": null, "rev-vdW-DF2": 11.9, "RPBE": 11.5}}, {"celsius": 400, "log10_per_second": {"r²SCAN+rVV10": null, "rev-vdW-DF2": 11.9, "RPBE": 11.7}}]}]}, "notes": ["In rev-vdW-DF2 the atoms' moments differ much from r²SCAN+rVV10's in the surface before the step, the saddle, the path's end and the adsorbed complex.", "In RPBE the atoms' moments differ much from r²SCAN+rVV10's in the surface before the step, the saddle, the path's end and the adsorbed complex."], "states": {"about": "All of these are r²SCAN+rVV10's, unless a key names another method. An atom's number is its place in the cell, and a bonded neighbour is any atom within about 1.3 times the sum of the covalent radii, which at a saddle can be a mere contact. Energies count from the surface before the step, with any arriving gas far away. An imaginary wavenumber is from DFT's curvature along a direction that the optimiser's model gave, so its size is a lower limit. Atoms' moments are Hirshfeld's. Where a molecule has no bound empty level, its LUMO is a state of its box. A d band's centre is taken from 10 eV below the Fermi level to 5 eV above. The dipole is the whole cell's, and is positive where its positive end is on top.", "in_order": [{"state": "the surface before the step", "is": "a minimum", "bonded_neighbours_Å": {"Rh55": "9 Rh at 2.66 to 2.68", "Rh56": "9 Rh at 2.66 to 2.68"}, "bader_charges_e": {"Rh55": -0.05, "Rh56": -0.05}, "moments_muB": {"cell": 0.5, "Rh55": -0.46, "Rh56": -0.46}, "work_function_eV": 5.22, "d_band_centres_from_the_fermi_level_eV": {"Rh55": -1.95, "Rh56": -1.95}, "cell's_moment_by_method_muB": {"r²SCAN+rVV10": 0.5, "rev-vdW-DF2": 0.0, "RPBE": 0.0}, "dipole_e_Å": 0.01}, {"state": "the arriving gas", "is": "a molecule of MoF₆", "lengths_Å": {"Mo65–F66": 1.83}, "bonded_neighbours_Å": {"Mo65": "F70 1.83, F71 1.83, F67 1.83, F69 1.83, F68 1.83, F66 1.83", "F66": "Mo65 1.83"}, "bader_charges_e": {"Mo65": 3.25, "F66": -0.54}, "homo_lumo_gap_eV": {"r²SCAN+rVV10": 4.87}}, {"state": "the adsorbed complex", "is": "a minimum off the path, the lowest that was found with the gas whole, which may lie at another site", "energy_eV": -1.58, "lengths_Å": {"Mo65–F66": 1.95, "F71–Rh54": 2.17, "F70–Rh50": 2.2}, "bonded_neighbours_Å": {"Rh50": "F70 2.20, 9 Rh at 2.66 to 2.72", "Rh54": "F71 2.17, 9 Rh at 2.66 to 2.72", "Mo65": "F67 1.83, F69 1.83, F68 1.85, F66 1.95, F70 1.95, F71 1.97", "F66": "Mo65 1.95, Rh55 2.20", "F70": "Mo65 1.95, Rh50 2.20", "F71": "Mo65 1.97, Rh54 2.17"}, "bader_charges_e": {"Rh50": 0.14, "Rh54": 0.15, "Mo65": 2.88, "F66": -0.67, "F70": -0.67, "F71": -0.68, "sum over the atoms from the gas": -0.85}, "moments_muB": {"cell": 1.86, "Rh50": -0.28, "Rh54": -0.27, "Mo65": 0.82, "F66": 0.01, "F70": 0.01, "F71": 0.02}, "work_function_eV": 6.0, "dipole_e_Å": -0.43, "other_bonds_since_the_reactants": "Rh50–F70, Rh54–F71 and Rh55–F66 formed"}, {"state": "the path's start", "is": "a minimum", "energy_eV": -1.31, "lengths_Å": {"Mo65–F66": 2.17, "Mo65–Rh55": 2.25, "F66–Rh56": 2.38}, "other_bonds_since_the_reactants": "Rh50–Mo65, Rh50–F68, Rh51–F69, Rh54–Mo65, Rh54–F70, Rh59–F71 and Rh60–F66 formed"}, {"state": "the saddle", "is": "a saddle", "energy_eV": -1.27, "lengths_Å": {"Mo65–F66": 2.61, "Mo65–Rh55": 2.27, "F66–Rh56": 2.2}, "imaginary_wavenumber_per_cm": 82, "bonded_neighbours_Å": {"Rh55": "Mo65 2.27, 9 Rh at 2.67 to 2.73", "Rh56": "F66 2.20, 9 Rh at 2.62 to 2.72", "Mo65": "F67 1.85, F68 1.94, F70 1.94, F71 1.99, F69 1.99, Rh55 2.27, Rh50 3.21, Rh54 3.21", "F66": "Rh56 2.20, Rh60 2.20"}, "bader_charges_e": {"Rh55": -0.13, "Rh56": 0.16, "Mo65": 2.51, "F66": -0.65, "sum over the atoms from the gas": -1.23}, "moments_muB": {"cell": 1.92, "Rh55": -0.07, "Rh56": -0.23, "Mo65": 0.07, "F66": -0.01}, "work_function_eV": 6.07, "dipole_e_Å": -0.47, "other_bonds_since_the_reactants": "Rh50–Mo65, Rh50–F68, Rh51–F69, Rh54–Mo65, Rh54–F70, Rh59–F71 and Rh60–F66 formed"}, {"state": "the path's end", "is": "a minimum", "energy_eV": -1.29, "lengths_Å": {"Mo65–F66": 3.16, "Mo65–Rh55": 2.28, "F66–Rh56": 2.14}, "bonded_neighbours_Å": {"Rh55": "Mo65 2.28, 9 Rh at 2.68 to 2.75", "Rh56": "F66 2.14, 9 Rh at 2.63 to 2.71", "Mo65": "F67 1.84, F70 1.94, F68 1.94, F69 2.02, F71 2.02, Rh55 2.28, Rh54 3.08, Rh50 3.08", "F66": "Rh60 2.14, Rh56 2.14"}, "bader_charges_e": {"Rh55": -0.12, "Rh56": 0.18, "Mo65": 2.43, "F66": -0.63, "sum over the atoms from the gas": -1.29}, "moments_muB": {"cell": 2.03, "Rh55": -0.08, "Rh56": -0.19, "Mo65": 0.1, "F66": -0.01}, "work_function_eV": 5.99, "dipole_e_Å": -0.42, "other_bonds_since_the_reactants": "Rh50–Mo65, Rh50–F68, Rh51–F69, Rh54–Mo65, Rh54–F70, Rh59–F71 and Rh60–F66 formed"}]}, "structures": {"about": "Positions in Å of the reacting groups and the atoms that hold them, with the vacuum along +z. The slab is periodic in its plane, so two bonded atoms may be printed a cell apart. The minima and saddles are r²SCAN+rVV10's.", "the path's start": "Rh50 3.99 -0.82 12.53; Rh51 2.67 1.57 12.55; Rh54 6.72 -0.82 12.53; Rh55 5.36 1.55 12.47; Rh56 4.02 3.90 12.52; Rh59 8.05 1.57 12.55; Rh60 6.70 3.90 12.52; Mo65 5.36 1.21 14.70; F66 5.36 3.36 14.41; F67 5.36 1.84 16.44; F68 4.20 -0.39 14.72; F69 3.45 1.82 14.65; F70 6.51 -0.39 14.72; F71 7.26 1.82 14.65", "the saddle": "Rh50 3.99 -0.83 12.52; Rh51 2.67 1.57 12.55; Rh54 6.72 -0.83 12.52; Rh55 5.36 1.54 12.50; Rh56 4.02 3.91 12.52; Rh59 8.04 1.57 12.55; Rh60 6.69 3.91 12.52; Mo65 5.36 1.07 14.72; F66 5.36 3.64 14.25; F67 5.36 1.93 16.36; F68 4.19 -0.48 14.76; F69 3.50 1.79 14.66; F70 6.52 -0.48 14.76; F71 7.21 1.79 14.66", "the path's end": "Rh50 3.99 -0.83 12.52; Rh51 2.68 1.57 12.56; Rh54 6.73 -0.83 12.52; Rh55 5.36 1.55 12.53; Rh56 4.03 3.92 12.52; Rh59 8.04 1.57 12.56; Rh60 6.68 3.92 12.52; Mo65 5.36 0.86 14.70; F66 5.36 3.98 14.20; F67 5.36 1.86 16.24; F68 4.17 -0.67 14.78; F69 3.50 1.64 14.64; F70 6.55 -0.67 14.78; F71 7.21 1.64 14.64"}, "notes_on_the_results": {"doubts": ["In r²SCAN+rVV10 this slab is slightly lower with weak magnetic moments, which are probably an artefact of the functional."]}, "run_times": ["search for the step's paths with the learned potential PET-MAD and D3(BJ) (71 atoms): 2,068 s on 16 vCPUs (Intel Xeon).", "first guesses at the step's saddles with the learned potential PET-MAD and D3(BJ) (71 atoms): 238 s on 16 vCPUs (Intel Xeon).", "searches for saddles and their ends with a learned potential, and not DFT, 3 runs (71 atoms): 33 to 390 s each on one shared H100.", "turning groups about their bonds, with no energies: 1 s on 4 vCPUs (AMD EPYC).", "relaxations with a learned potential, and not DFT, 2 runs (71 atoms): 31 to 63 s each on one shared H100.", "checks of the proposed structures with the learned potential PET-MAD and D3(BJ), 2 runs (71 atoms): 18 to 82 s each on 8 vCPUs (AMD EPYC).", "r²SCAN+rVV10 relaxation in our DFT code, with the learned potential PET-MAD choosing the steps, 2 runs (64 atoms): 92 to 502 s each on 16 vCPUs (AMD EPYC).", "r²SCAN+rVV10 single point in our DFT code, with a search for lower electronic states, 2 runs (64 atoms): 889 to 6,456 s each on 16 vCPUs (AMD EPYC, Intel Xeon).", "r²SCAN+rVV10 relaxation of a molecule in our DFT code, with the learned potential PET-MAD choosing the steps (7 atoms): 20 s on 8 vCPUs (AMD EPYC).", "r²SCAN+rVV10 single point of a molecule in our DFT code, with a search for lower electronic states (7 atoms): 27 s on 8 vCPUs (AMD EPYC).", "r²SCAN+rVV10 search for saddles and their ends in our DFT code, with the learned potential PET-MAD choosing the steps (71 atoms): 19,428 s on 32 vCPUs (AMD EPYC 9755).", "r²SCAN+rVV10 single point in our DFT code, with a search for lower electronic states, 11 runs (71 atoms): 350 to 1,545 s each on 32 vCPUs (AMD EPYC, AMD EPYC 9755, Intel Xeon).", "r²SCAN+rVV10 relaxation in our DFT code, with the learned potential PET-MAD choosing the steps, 8 runs (71 atoms): 910 to 3,957 s each on 32 vCPUs (AMD EPYC, AMD EPYC 9755, Intel Xeon).", "search for the lowest product with the learned potential PET-MAD and D3(BJ) (71 atoms): 385 s on 16 vCPUs (AMD EPYC).", "rev-vdW-DF2 single point in our DFT code, with a search for lower electronic states (71 atoms): 432 s on 32 vCPUs (AMD EPYC 9755).", "RPBE single point in our DFT code, with a search for lower electronic states (71 atoms): 218 s on 32 vCPUs (Intel Xeon).", "rev-vdW-DF2 single point of a molecule in our DFT code, with a search for lower electronic states (7 atoms): 30 s on 8 vCPUs (AMD EPYC).", "RPBE single point of a molecule in our DFT code, with a search for lower electronic states (7 atoms): 18 s on 8 vCPUs (AMD EPYC).", "rev-vdW-DF2 single point in our DFT code, with a search for lower electronic states (64 atoms): 515 s on 16 vCPUs (Intel Xeon).", "RPBE single point in our DFT code, with a search for lower electronic states (64 atoms): 409 s on 16 vCPUs (Intel Xeon).", "rev-vdW-DF2 single points on 3 structures in our DFT code, with a search for lower electronic states (71 atoms): 871 s on 32 vCPUs (Intel Xeon).", "RPBE single points on 3 structures in our DFT code, with a search for lower electronic states (71 atoms): 650 s on 32 vCPUs (Intel Xeon).", "r²SCAN+rVV10 force constants by finite differences in our DFT code, 3 runs (71 atoms): 3,414 to 6,348 s each on 32 vCPUs (AMD EPYC 9755, Intel Xeon).", "r²SCAN+rVV10 force constants by finite differences in our DFT code (7 atoms): 226 s on 8 vCPUs (AMD EPYC).", "r²SCAN+rVV10 force constants by finite differences in our DFT code (64 atoms): 2,220 s on 16 vCPUs (Intel Xeon)."]}